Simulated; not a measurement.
{"formula": "Cu3SnS4", "space_group": "I-42m", "property": "plasma frequency and Fermi velocity", "method": {"name": "r²SCAN", "program": "The DFT code and BoltzTraP2 26.3.1", "known_error": "In our tests on 28 metals, its plasma frequencies missed the measured ones by 13% in the median and were mostly too high, most of all in the magnets Fe and FeSn, at 1.7 and 2.6 times the measured."}, "notes": ["BoltzTraP2 interpolated the bands from 153 irreducible k-points. The sums over the Fermi surface are at 300 K, without spin–orbit coupling. The plasma frequency is Drude's, unscreened. All electrons are taken to have one mean free path λ, which isn't calculated. Correlations that make electrons heavier are left out."], "values": {"plasma_frequency_eV": 2.93, "rms_fermi_velocity_1e5_m_per_s": 3.61, "resistivity_times_mean_free_path_1e-16_ohm_m2": 21.8, "lowest_plasma_frequency_eV": 2.9, "highest_plasma_frequency_eV": 2.94, "resistivity_times_mean_free_path_along_best_axis_1e-16_ohm_m2": 21.5, "resistivity_times_mean_free_path_along_worst_axis_1e-16_ohm_m2": 22.4}, "structure": {"cell": {"a": 5.341, "c": 10.765}, "sites": [["Cu", "2a", 0, 0, 0], ["Cu", "4d", 0, 0.5, 0.25], ["Sn", "2b", 0, 0, 0.5], ["S", "8i", 0.2367, 0.2367, 0.1315]], "relaxed_in": "r²SCAN", "starting_structure": "a calculated one from the Alexandria database"}, "ground_state": {"method": "r²SCAN", "program": "dft", "energy_above_hull_meV_per_atom": 0, "magnetic_order": "none"}, "notes_on_the_results": {"notes": ["The plasma frequency is 2.94 eV in the ab plane and 2.90 along c, with a root mean square of 2.93. On their own k-mesh, these sums have 0.48 states per eV and atom at the Fermi level.", "The resistivity times λ is 21.5 × 10⁻¹⁶ Ω m² in the ab plane and 22.4 along c, with a harmonic mean of 21.8."]}, "run_times": {"this_property": ["r²SCAN single point with band energies, 2 runs (8 atoms, 288 k-points): 17 s (bands at 50 k-points) and 37 s (bands at 153 k-points) on 4 vCPUs (AMD EPYC).", "r²SCAN single point with band energies (8 atoms, 288 k-points, bands at 320 k-points): 17 s on 16 vCPUs (AMD EPYC).", "BoltzTraP2, band interpolation and Boltzmann transport, 2 runs (8 atoms): 2 s (3 bands, 50 irreducible k-points) and 2 s (4 bands, 153 irreducible k-points) on 4 vCPUs (Intel Xeon).", "Together these used 8.4 vCPU-minutes."]}}